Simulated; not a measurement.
{"formula": "MnFeB", "space_group": "Pnma", "property": "orbital make-up of the electronic states", "method": {"name": "r²SCAN, with Löwdin's projections of the states", "program": "our DFT code", "known_error": "In our tests on 61 crystals, our DFT code and VASP agreed within 0.05 eV on a centre and 1 point on a share nine times in ten, but another choice of orbitals often changes a share by 10 to 60% of itself, and typically moves a centre by 0.1 eV, or by 0.3 for an early metal's d and 0.7 for a metal's p."}, "notes": ["Our DFT code projects the states on free atoms' orbitals, made orthogonal by Löwdin's method, and our own script averages over energy, so counts and shares are approximate.", "A shell's centre is the mean energy of the middle 80% of its filled states, over all its element's atoms, and its marks are the means around their 10% and 90% points. Its count includes its share of the bonds, so a formally empty shell has one too.", "Energies are from the Fermi level, and states are counted down to −12 eV, or −17 for B 2p. A shell may have gaps between its marks, so its centre is a mean and needn't be a level. Weight in a distant band can pull a mark far out, and the centre too.", "Densities of states are of both spins, and are converged to about 5%, except beside narrow peaks and in dips. Those at the Fermi level are averaged over about 0.1 eV, so beside a steep edge they take in its tail.", "The rest of the states lies in shells that aren't named, such as most elements' outer s, or in no orbital, as between the atoms. Most metals' empty p shells aren't projected on, so their neighbours' counts and shares take in part of that weight.", "The remaining notes are on the crystal's structure and ground state.", "r²SCAN puts the magnetic metals Cr, Fe and Co too low in energy beside many of their compounds, so one that has been made can seem unstable, most of all where that element is among its competing phases.", "r²SCAN can give a metal moments that are too large, or that the real one lacks, and can choose the wrong order."], "values": {"filled_shells": {"Mn 3d": {"electrons_per_atom": 5.7, "centre_eV": -2.3, "lower_mark_eV": -4.9, "upper_mark_eV": -0.7}, "Fe 3d": {"electrons_per_atom": 6.8, "centre_eV": -2.49, "lower_mark_eV": -5.1, "upper_mark_eV": -0.7}, "B 2p": {"electrons_per_atom": 2.8, "centre_eV": -4.01, "lower_mark_eV": -6.4, "upper_mark_eV": -1.7}}, "states_at_the_fermi_level_per_eV_per_atom": 0.37, "mean_states_per_eV_per_atom_in_ranges_from_the_fermi_level": {"−1.5 to 0 eV": 1.04, "−0.3 to 0 eV": 0.45, "0 to 0.3 eV": 0.35, "0 to 1.5 eV": 0.42}, "shares_at_the_fermi_level_percent": {"Fe 3d": 42, "Mn 3d": 37, "B 2p": 12, "the rest": 9}, "states_at_the_fermi_level_per_eV_per_atom_of_its_element": {"Mn 3d": 0.41, "Fe 3d": 0.46, "B 2p": 0.13}}, "structure": {"cell": {"a": 5.67, "b": 2.96, "c": 6.812}, "sites": [["Mn", "4c", 0.026, 0.25, 0.1699], ["Fe", "4c", 0.1457, 0.25, 0.5577], ["B", "4c", 0.2677, 0.25, 0.8589]], "relaxed_in": "r²SCAN", "starting_structure": "a calculated one from the Open Quantum Materials Database"}, "ground_state": {"method": "r²SCAN", "program": "our DFT code", "energy_above_hull_meV_per_atom": 43, "magnetic_order": "ferromagnetic"}, "notes_on_the_results": {"notes": ["Within 1.5 eV of the Fermi level the density of states, per eV and atom and averaged over about 0.1 eV, is highest (1.63) at the lower end of that range. Within 1.5 eV of the Fermi level it is lowest (0.34) at +0.15 eV."]}, "run_times": {"this_property": ["Our DFT code, r²SCAN single point with density of states (12 atoms, 360 k-points, 2,640-point k-mesh for the density of states, spin-polarised): 66 s on 16 vCPUs (AMD EPYC)."]}}